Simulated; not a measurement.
{"formula": "Sr2Pd6ZnAs", "space_group": "C2/m", "property": "Bader charges", "method": {"name": "r²SCAN, with Bader's analysis of the density", "program": "our DFT code", "known_error": "In our tests on over 100 crystals, our DFT code's and VASP's mean charges of an element differed by 0.01 e in the median, and by about 0.3 e at most, in perchlorates, where our DFT code's match a calculation with all the electrons."}, "notes": ["Sites are numbered by element in the order of the structure's list, and are given only where an element's atoms differ by 0.05 e or more.", "A Bader charge is not an oxidation state: in a salt it's usually smaller, and in an alloy it also counts how the atoms share the space.", "Our own script averages the atoms' charges, and gives any maximum of the density on a bond between two like atoms of a non-metal or metalloid to those atoms.", "Electrons between the atoms, as in an electride, count as an atom's unless the density has a maximum there."], "structure": {"cell": {"a": 11.948, "b": 5.623, "c": 8.204, "beta": 131.03}, "sites": [["Sr", "4i", 0.2601, 0, 0.7969], ["Pd", "4i", 0.2474, 0, 0.38], ["Pd", "8j", 0.0144, 0.2417, 0.2767], ["Zn", "2a", 0, 0, 0], ["As", "2d", 0, 0.5, 0.5]], "relaxed_in": "r²SCAN", "starting_structure": "a calculated one from the Alexandria database"}, "values": {"mean_charges_e": {"Sr": 1.44, "Pd": -0.5, "Zn": 0.21, "As": -0.1}, "charges_of_unlike_sites_e": {"Pd1": -0.42, "Pd2": -0.54}, "mean_basin_volumes_Å3": {"Sr": 19.5, "Pd": 22.5, "Zn": 15.6, "As": 18.4}}, "ground_state": {"method": "r²SCAN", "program": "our DFT code", "energy_above_hull_meV_per_atom": 101, "magnetic_order": "none"}, "run_times": {"this_property": ["Our DFT code, r²SCAN single point with Bader charges (10 atoms, 486 k-points): 24 s on 16 vCPUs (Intel Xeon)."]}}